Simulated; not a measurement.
{"formula": "LaAgAuGe2", "space_group": "I-4m2", "property": "electric field gradients and quadrupole couplings", "method": {"name": "r²SCAN", "program": "dft", "known_error": "These runs use's own PAW data, which differ from the ground state's."}, "notes": ["The gradients are for atoms at rest. Vzz is the tensor's principal value of largest size. A coupling is the size of eQVzz/h, for the isotope's tabulated quadrupole moment Q (Stone, IAEA, INDC(NDS)-0833, 2021).", "Spin–orbit coupling is left out, which can move the gradients at and beside Au. In our tests it moved some heavy elements' by next to nothing, and Bi's in Bi₂Se₃ by over half."], "caution": "Some of these results are doubtful; see the notes after them.", "structure": {"cell": {"a": 4.398, "c": 10.785}, "sites": [["La", "2a", 0, 0, 0], ["Ag", "2c", 0, 0.5, 0.25], ["Au", "2d", 0, 0.5, 0.75], ["Ge", "4e", 0, 0, 0.3859]], "relaxed_in": "r²SCAN", "starting_structure": "a calculated one from the Open Quantum Materials Database"}, "values": {"sites": {"La": {"Vzz_1e21_V_per_m2": 1.94, "asymmetry": 0.0, "isotope": "139La", "quadrupole_coupling_size_MHz": 9.65, "highest_NQR_line_MHz": 2.07}, "Ag": {"Vzz_1e21_V_per_m2": -3.22, "asymmetry": 0.0}, "Au": {"Vzz_1e21_V_per_m2": -8.58, "asymmetry": 0.0, "Vzz_axis": "along c", "isotope": "197Au", "quadrupole_coupling_size_MHz": 113, "highest_NQR_line_MHz": 56.7}, "Ge": {"Vzz_1e21_V_per_m2": 5.6, "asymmetry": 0.77, "isotope": "73Ge", "quadrupole_coupling_size_MHz": 26.5, "highest_NQR_line_MHz": 4.2}}}, "ground_state": {"method": "r²SCAN", "program": "dft", "energy_above_hull_meV_per_atom": 0, "magnetic_order": "none"}, "notes_on_the_results": {"notes": ["By Löwdin's projections in the DFT code, Au's d orbitals hold 9.61 electrons, and dxy + dx²−y² − (dxz + dyz)/2 − dz² is +0.04, with z along the axis of Vzz. These counts move charge from anions to cations, so they compare only between sites with like neighbours, and to about 0.03 electron. A positive imbalance makes Vzz more positive, but uneven p orbitals, which aren't counted, often outweigh it.", "The gradient at Au is less sure than the known error says. Those of linear gold(I) were 11 to 38% too small, and those of square-planar gold(III) up to 1.9 mm/s off, most of all where the measured one is near zero.", "At La, Ag and Ge, a coarser mesh of k-points may change the gradient by up to a quarter, or by 0.04 × 10²¹ V/m² where it is small."]}, "run_times": {"this_property": ["r²SCAN single point with electric field gradients (5 atoms, 4,000 k-points): 2.6 min on 4 vCPUs (Intel Xeon).", "r²SCAN single point with electric field gradients on a coarser k-mesh as a check (5 atoms, 1,944 k-points): 33 s on 4 vCPUs (Intel Xeon).", "r²SCAN single point (5 atoms, 864 k-points): 24 s on 4 vCPUs (AMD EPYC).", "Together these used 14 vCPU-minutes."]}}